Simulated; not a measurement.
{"formula": "Cr3P2", "space_group": "Pnma", "property": "plasma frequency and Fermi velocity", "method": {"name": "r²SCAN", "program": "The DFT code and BoltzTraP2 26.3.1", "known_error": "In our tests on 28 metals, its plasma frequencies missed the measured ones by 13% in the median and were mostly too high, most of all in the magnets Fe and FeSn, at 1.7 and 2.6 times the measured."}, "notes": ["BoltzTraP2 interpolated the bands from 353 irreducible k-points. The sums over the Fermi surface are at 300 K, without spin–orbit coupling. The plasma frequency is Drude's, unscreened. All electrons are taken to have one mean free path λ, which isn't calculated. Correlations that make electrons heavier are left out.", "These are the figures of the magnetic order that is given, and can change much with that order.", "The remaining notes are on the crystal's structure and ground state.", "r²SCAN puts the magnetic metals Cr, Fe and Co too low in energy beside many of their compounds, so one that has been made can seem unstable, most of all where that element is among its competing phases.", "r²SCAN can give a metal moments that are too large, or that the real one lacks, and can choose the wrong order.", "r²SCAN's large moments on Cr made several metals' volumes over 5% too large in our tests."], "caution": "Some of these results are doubtful; see the notes after them.", "structure": {"cell": {"a": 9.107, "b": 3.341, "c": 9.076}, "sites": [["Cr", "4c", 0.0462, 0.25, 0.1337], ["Cr", "4c", 0.2231, 0.25, 0.7819], ["Cr", "4c", 0.3661, 0.25, 0.0605], ["P", "4c", 0.3159, 0.25, 0.4917], ["P", "4c", 0.4787, 0.25, 0.8239]], "relaxed_in": "r²SCAN", "starting_structure": "a calculated one from the Alexandria database"}, "values": {"plasma_frequency_eV": 1.01, "rms_fermi_velocity_1e5_m_per_s": 1.49, "resistivity_times_mean_free_path_1e-16_ohm_m2": 78.3, "lowest_plasma_frequency_eV": 0.83, "highest_plasma_frequency_eV": 1.2, "resistivity_times_mean_free_path_along_best_axis_1e-16_ohm_m2": 57.2, "resistivity_times_mean_free_path_along_worst_axis_1e-16_ohm_m2": 103}, "ground_state": {"method": "r²SCAN", "program": "dft", "energy_above_hull_meV_per_atom": 23, "magnetic_order": "antiferromagnetic"}, "notes_on_the_results": {"notes": ["The plasma frequency is 1.20 eV along b, 0.95 along c and 0.83 along a, with a root mean square of 1.01. On their own k-mesh, these sums have 0.24 states per eV and atom at the Fermi level.", "The resistivity times λ is 57.2 × 10⁻¹⁶ Ω m² along b, 89.9 along c and 103 along a, with a harmonic mean of 78.3.", "In this method it has few carriers, whose number rests on a slight overlap of the bands, so these figures are only rough."]}, "run_times": {"this_property": ["r²SCAN single point with band energies, 5 runs (20 atoms, 320 k-points, spin-polarised): from 66 s (bands at 135 k-points) to 2.5 min (bands at 320 k-points) on 16 vCPUs, summing to 9.0 min.", "BoltzTraP2, band interpolation and Boltzmann transport, 3 runs (20 atoms): from 3 s (20 bands, 60 irreducible k-points) to 4 s (20 bands, 353 irreducible k-points) on 4 vCPUs (Intel Xeon), summing to 10 s.", "Together these used 2.4 vCPU-hours."]}}